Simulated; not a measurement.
{"material": "amorphous Hf₅₀Ti₂₆Si₂₄ oxide", "family": "amorphous high-κ oxides", "design": {"base": "Hf", "second": "Si", "second_percent": 24, "third": "Ti", "third_percent": 26, "fourth": null, "fourth_percent": 0, "nitrogen": 0}, "nominal_atomic_percent": {"Hf": 16.67, "O": 66.67, "Si": 8.0, "Ti": 8.67}, "method": "One cell of this glass, which learned potentials quenched from the melt and DFT then relaxed. One cell's values scatter about the glass's. Springs kept the hot anions from pairing. So fast a quench leaves more disorder than a real glass has, and the composition may really crystallise or unmix. VASP then calculated the cells in r²SCAN+rVV10 at one k-point, without spin. A cell counts as relaxed if no force is over 0.15 eV/Å. A learned potential proposes how the ions follow a strain or a field, and directions in which it slides are pinned. That can leave one cell's modulus a fifth too high. The moduli are Voigt's averages, an upper bound. Neighbours are counted within 1.32 times the cation's usual distance to its three nearest anions, and their means are over the cations. The mean bond length averages each kind of bond's median. The formation energy is from the elements' crystals and molecules, whose runs had their own cutoff and k-meshes, with no correction. The electrons' responses are plain r²SCAN's. The spectrum is of independent electrons on a finer mesh, with the empty bands raised by HSE06's shift. Tauc's line is fitted where α is 30,000 to 200,000 per cm, and no gap is given where it ends well below the cells' lowest transitions. The index is at 633 nm, from ε∞ in a finite field, with that spectrum's dispersion.", "check_against_measurements": {"summary": "Against measurements on dense films and bulk glasses of oxides and oxynitrides, this method's mean error, and its root-mean-square error in a change, were: density 1% low and 5% (45 cases); Young's modulus 18% low and 21% (29 cases); index 1% high and 3% (34 cases); dielectric constant κ 3% low and 37% (76 cases); Tauc gap 13% low and 23% (31 cases, and 1 with no value). Over amorphous materials of all sorts, they were 1% high and 2% for 50 bond lengths, and 1% high and 13% for 53 coordination numbers. No formation energy or thermal conductivity was compared.", "properties": {"density": {"bar": "met", "least_change_taken_as_resolved": "12%"}, "Young's modulus": {"bar": "missed, with an error in a change of 21% (23% among films), against a bar of 11% and 64% for predicting no change", "least_change_taken_as_resolved": "26%"}, "refractive index": {"bar": "missed, with an error in a change of 4.1% among films, against a bar of 3.5% and 19% for predicting no change", "least_change_taken_as_resolved": "7%"}, "dielectric constant κ": {"bar": "missed, with an error in a change of 37% (45% among films), against a bar of 15% and 90% for predicting no change", "least_change_taken_as_resolved": "57%"}, "Tauc gap": {"bar": "missed, with an error in a change of 23%, against a bar of 9% and 39% for predicting no change", "least_change_taken_as_resolved": "26%"}, "mean bond length": {"bar": "missed, with an error in a change of 2.7% among films, against a bar of 2% and 22% for predicting no change", "least_change_taken_as_resolved": "4%"}, "mean coordination number": {"bar": "missed, with an error in a change of 13% (15% among films), against a bar of 10% and 69% for predicting no change", "least_change_taken_as_resolved": "17%"}}}, "atoms_in_the_cell": {"Hf": 16, "O": 66, "Si": 8, "Ti": 9}, "density_g_per_cm3": 6.184, "youngs_modulus_gpa": 94.874, "mean_coordination": 5.303, "mean_bond_length_angstrom": 1.954, "formation_energy_ev_per_atom": -3.397, "bulk_modulus_gpa": 87.294, "shear_modulus_gpa": 35.968, "failures": [], "structure_from_the_learned_potential": {"cubic_cell_side_angstrom": 10.742, "positions_angstrom": {"Hf": [[1.758, 10.563, 1.188], [1.903, 2.976, 8.973], [9.18, 2.659, 7.249], [7.794, 0.692, 9.88], [9.166, 7.993, 4.168], [0.507, 5.384, 4.297], [2.213, 7.562, 9.491], [7.696, 4.576, 9.354], [7.627, 5.028, 3.323], [1.88, 7.458, 2.243], [8.682, 9.57, 7.46], [5.265, 6.196, 0.417], [4.462, 6.038, 3.6], [10.236, 6.203, 7.303], [3.663, 10.642, 3.972], [3.074, 5.277, 7.053]], "O": [[7.349, 4.022, 7.353], [10.341, 9.522, 4.409], [6.064, 5.542, 2.231], [3.564, 1.783, 4.86], [4.155, 4.078, 3.647], [3.639, 6.637, 5.441], [9.026, 0.847, 3.567], [3.916, 9.208, 5.558], [1.153, 0.914, 10.261], [5.886, 7.919, 7.195], [2.47, 9.285, 2.956], [0.296, 6.698, 9.239], [1.441, 9.264, 8.795], [9.54, 10.715, 9.01], [3.905, 6.995, 1.922], [5.874, 0.842, 10.572], [9.512, 6.287, 5.328], [10.197, 2.438, 1.824], [6.53, 5.095, 4.964], [1.804, 3.752, 1.939], [5.458, 1.165, 7.754], [4.905, 4.625, 6.953], [0.334, 2.057, 7.696], [0.531, 3.571, 10.235], [1.875, 8.546, 0.5], [3.598, 0.159, 0.228], [4.526, 9.595, 8.784], [9.354, 7.836, 0.188], [10.668, 10.297, 1.8], [0.647, 6.124, 0.971], [2.575, 0.935, 8.072], [6.139, 3.924, 10.501], [0.178, 7.215, 3.394], [1.455, 8.369, 5.757], [4.569, 2.396, 1.418], [2.281, 5.911, 3.516], [2.536, 1.09, 2.614], [7.664, 3.13, 2.977], [10.578, 10.186, 6.856], [1.436, 3.22, 4.505], [2.41, 5.071, 8.876], [2.538, 3.322, 7.011], [1.126, 5.555, 6.248], [8.271, 2.524, 9.259], [6.623, 6.301, 9.484], [9.55, 4.574, 8.06], [5.049, 0.041, 2.506], [9.461, 3.08, 5.349], [9.104, 7.72, 7.751], [8.332, 0.389, 0.946], [7.208, 9.61, 8.933], [4.214, 7.329, 9.855], [6.37, 8.102, 0.554], [7.908, 8.9, 5.601], [8.281, 6.855, 2.638], [6.176, 2.562, 5.627], [2.923, 7.393, 7.577], [5.772, 7.697, 4.172], [1.712, 0.22, 5.233], [5.84, 10.701, 5.333], [9.825, 4.606, 3.062], [9.15, 5.22, 10.714], [7.894, 0.928, 6.878], [8.376, 9.304, 2.653], [3.827, 2.59, 9.671], [3.877, 4.764, 0.428]], "Si": [[0.666, 9.781, 5.533], [6.199, 4.082, 6.21], [4.837, 0.779, 1.098], [6.311, 1.128, 6.365], [10.205, 6.481, 10.648], [4.627, 3.398, 0.109], [2.996, 7.993, 6.071], [9.191, 10.7, 2.245]], "Ti": [[0.716, 0.142, 8.673], [4.183, 0.597, 8.96], [2.871, 2.95, 3.128], [7.955, 8.08, 1.307], [5.789, 8.26, 8.959], [6.0, 8.753, 5.533], [0.159, 3.954, 1.177], [9.306, 2.627, 3.481], [2.054, 2.05, 5.801]]}}, "structure_relaxed_by_dft": {"cubic_cell_side_angstrom": 10.704, "positions_angstrom": {"Hf": [[1.764, 10.516, 1.169], [1.857, 2.96, 8.966], [9.146, 2.658, 7.231], [7.764, 0.685, 9.84], [9.142, 7.946, 4.144], [0.52, 5.321, 4.279], [2.196, 7.474, 9.48], [7.666, 4.558, 9.316], [7.617, 5.022, 3.327], [1.882, 7.427, 2.244], [8.66, 9.555, 7.414], [5.236, 6.161, 0.424], [4.459, 6.007, 3.605], [10.193, 6.169, 7.252], [3.666, 10.592, 3.964], [3.058, 5.271, 7.054]], "O": [[7.336, 4.039, 7.312], [10.306, 9.488, 4.372], [6.055, 5.517, 2.227], [3.597, 1.775, 4.866], [4.169, 4.039, 3.646], [3.646, 6.61, 5.448], [8.983, 0.834, 3.58], [3.911, 9.18, 5.551], [1.189, 0.954, 10.209], [5.864, 7.872, 7.163], [2.467, 9.249, 2.955], [0.258, 6.662, 9.184], [1.411, 9.208, 8.787], [9.516, 10.682, 8.987], [3.905, 6.965, 1.917], [5.851, 0.846, 10.515], [9.446, 6.21, 5.278], [10.155, 2.391, 1.821], [6.471, 5.112, 4.946], [1.767, 3.756, 1.967], [5.435, 1.17, 7.714], [4.871, 4.573, 6.952], [0.314, 2.07, 7.709], [0.497, 3.603, 10.208], [1.886, 8.515, 0.501], [3.591, 0.147, 0.217], [4.505, 9.554, 8.747], [9.32, 7.842, 0.18], [10.63, 10.264, 1.779], [0.656, 6.133, 0.954], [2.562, 0.917, 7.979], [6.087, 3.933, 10.452], [0.19, 7.168, 3.398], [1.447, 8.341, 5.742], [4.543, 2.38, 1.417], [2.299, 5.88, 3.527], [2.537, 1.084, 2.608], [7.626, 3.119, 2.972], [10.549, 10.185, 6.815], [1.46, 3.2, 4.509], [2.383, 5.101, 8.883], [2.495, 3.331, 7.014], [1.132, 5.548, 6.218], [8.22, 2.52, 9.216], [6.604, 6.295, 9.439], [9.519, 4.555, 8.05], [5.048, 0.019, 2.494], [9.448, 3.117, 5.322], [9.087, 7.705, 7.681], [8.285, 0.375, 0.95], [7.19, 9.579, 8.877], [4.201, 7.288, 9.812], [6.327, 8.085, 0.524], [7.894, 8.868, 5.574], [8.271, 6.828, 2.599], [6.174, 2.568, 5.587], [2.904, 7.384, 7.572], [5.762, 7.68, 4.132], [1.727, 0.221, 5.181], [5.826, 10.663, 5.303], [9.791, 4.583, 3.011], [9.089, 5.222, 10.697], [7.872, 0.931, 6.847], [8.345, 9.264, 2.656], [3.784, 2.575, 9.634], [3.824, 4.745, 0.455]], "Si": [[0.671, 9.756, 5.492], [6.171, 4.081, 6.185], [4.831, 0.765, 1.09], [6.29, 1.136, 6.328], [10.156, 6.47, 10.605], [4.583, 3.386, 0.109], [2.989, 7.968, 6.064], [9.157, 10.661, 2.246]], "Ti": [[0.714, 0.121, 8.642], [4.156, 0.58, 8.914], [2.873, 2.936, 3.118], [7.911, 8.07, 1.291], [5.783, 8.204, 8.934], [6.001, 8.717, 5.51], [0.128, 3.929, 1.198], [9.26, 2.608, 3.482], [2.105, 2.025, 5.809]]}}, "run_times": ["melt and quench on the learned potential PET-MAD-S 1.6 (with VASP's single points, to correct its pressure), 6 runs (99 to 102 atoms): 3,668 to 4,319 s each on 4 vCPUs (Intel Xeon).", "r²SCAN+rVV10 relaxation in VASP, 6 runs (99 to 102 atoms): 437 to 1,146 s each on 16 vCPUs (AMD EPYC, Intel Xeon).", "r²SCAN response to a field in VASP, 4 runs (99 to 102 atoms): 1,560 to 2,310 s each on 16 vCPUs (AMD EPYC).", "r²SCAN+rVV10 force constants in VASP, 4 runs (99 to 102 atoms): 487 to 1,506 s each on 16 vCPUs (AMD EPYC, Intel Xeon).", "r²SCAN+rVV10 elastic constants in VASP, 5 runs (99 to 102 atoms): 1,072 to 4,589 s each on 16 vCPUs (AMD EPYC, Intel Xeon).", "HSE06 levels in VASP, 4 runs (99 to 102 atoms): 273 to 326 s each on 16 vCPUs (AMD EPYC, Intel Xeon).", "r²SCAN optical spectrum in VASP, 4 runs (99 to 102 atoms): 690 to 848 s each on 16 vCPUs (AMD EPYC, Intel Xeon).", "r²SCAN+rVV10 elastic constants in VASP, with no result: 812 s on 16 vCPUs (AMD EPYC)."]}